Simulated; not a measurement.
{"formula": "LaNb6Sn6", "space_group": "P6/mmm", "property": "optical response and colour of a metal", "method": {"name": "r²SCAN", "program": "dft", "known_error": "In our tests on 21 metals, its reflectance near 633 nm missed the measured one by 4 percentage points in the median, but by 19 to 28 in copper, TiN and AuAl₂, and in an earlier test by 38 in VN."}, "notes": ["The spectrum is that of independent particles, without local fields or spin–orbit coupling. The free electrons' damping isn't calculated, but taken as 0.1 eV. The transitions between bands are smeared by 0.1 eV, and their lifetimes, which would smooth peaks and dips, are left out.", "A reflectance is a flat surface's at normal incidence, and the colour is that of its mirror reflection in daylight. They and ε are means over polarisations. The film is free-standing and has that mean ε, and the sunlight is AM1.5G. The sphere is far smaller than the wavelength, and a value for a range is a mean over photon energy. The dip is the lowest clear local minimum from 390 to 750 nm, and its place is only rough.", "r²SCAN misplaces the f levels of La, so the transitions from or to them are unreliable.", "The lowest plasmon is taken as the first energy at which ε₁ rises through zero with an ε₂ under 2, or under 5 if that zero is sharp. The strongest peak of energy loss can lie far higher. Over 8 eV ε₁ often grazes zero, so the plasmon can be many eV wide, and another zero could have counted. Its energy hasn't been tested against measurement."], "structure": {"cell": {"a": 5.822, "c": 9.64}, "sites": [["La", "1a", 0, 0, 0], ["Nb", "6i", 0.5, 0, 0.251], ["Sn", "2c", "1/3", "2/3", 0], ["Sn", "2d", "1/3", "2/3", 0.5], ["Sn", "2e", 0, 0, 0.3338]], "relaxed_in": "r²SCAN", "starting_structure": "a guess, made by putting other elements into another crystal's structure, and relaxing or resizing it with learned potentials"}, "values": {"unscreened_plasma_energy_of_free_electrons_eV": 2.29, "least_unscreened_plasma_energy_over_polarisations_eV": 1.46, "polarisation_of_plasmon_and_onset": "across c", "lowest_plasmon_eV": 16.51, "interband_onset_eV": null, "reflectance_percent": {"450 nm": 47, "550 nm": 47, "633 nm": 51, "650 nm": 51}, "permittivity_at_633_nm": {"ε1": 2.5, "ε2": 19}, "dip_in_reflectance": {"wavelength_nm": 480, "reflectance_percent": 45}, "interband_ε2": {"0.5 eV": 69, "0.75 eV": 49, "1 eV": 37, "1.25 eV": 34, "1.5 eV": 27, "2 eV": 19, "3 eV": 17, "5 eV": 13}, "colour_CIELAB": {"L*": 75, "a*": 3, "b*": 1, "C*": 3}, "sunlight_absorbed_by_an_opaque_piece_percent": 45, "daylight_through_a_10_nm_film_percent": 26, "width_of_hyperbolic_range_eV": 0.0, "absorption_of_a_small_sphere_in_water_um2_per_um3": {"400 to 700 nm": 13, "700 to 1350 nm": 4.8}, "mean_interband_ε2_from_800_to_2500_nm": 42}, "ground_state": {"method": "r²SCAN", "program": "dft", "energy_above_hull_meV_per_atom": 0, "magnetic_order": "none"}, "notes_on_the_results": {"notes": ["The free electrons' plasma energy is 2.29 eV (2.6 across c and 1.5 along c). The plasmon is given for light polarised across c, where the crystal conducts best. That polarisation's ε₁ first rises through zero at 0.29 eV, but with an ε₂ of 85 that is too damped to count as a plasmon. The lowest zero that is sharp, or has little loss, is the plasmon at 16.51 eV.", "For light polarised across c, the ε₂ of the transitions between bands is already over 1 at 0.3 eV, the lowest energy that is looked at, so no onset is given. A clear window, in which it stays under 1 just above the plasmon, is looked for only where the plasmon lies under 5 eV.", "The absorption of a small sphere of it in water has no strong, clear peak between 0.5 and 5 eV, but rises to 38 μm² per μm³ by 5 eV. The sphere's plasmon needs ε₁ near −3.5 and a small ε₂.", "From 3.03 eV to 4.26 eV, ε₁ is negative for one polarisation and positive for another, and that is the widest of several such stretches. But to count as hyperbolic it has to be larger in size than ε₂ in both, and no such range is 0.05 eV wide. Within that stretch it comes nearest at 4.08 eV, where ε is 2.6 + 16i across c and −1.1 + 12i along c."]}, "run_times": {"this_property": ["r²SCAN single point with independent-particle optics (13 atoms, 320 k-points, 209 bands, k·p interpolation between the k-points): 2.3 min on 4 vCPUs (AMD EPYC)."]}}